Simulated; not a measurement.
{"formula": "LiGeSbF6", "space_group": "P3", "property": "effective masses", "method": {"name": "r²SCAN+rVV10 without spin–orbit coupling or phonons, as the bare bands' conductivity masses, averaged over each edge's carriers at 300 K", "program": "The DFT code and BoltzTraP2 26.3.1", "known_error": "We have no test on bands as narrow as its holes', whose masses depend strongly on the functional, and whose real carriers often hop as small polarons, while in our tests the electrons' masses of 12 semiconductors were 8% off HSE06's."}, "notes": ["A carrier's mass is the harmonic mean over directions.", "The distance to the next band is the least at one k-point, among the states within 0.1 eV of the edge.", "Spin–orbit coupling on its heavy atoms can change the masses markedly.", "Coordinates of k are in the reciprocal axes of the conventional cell.", "The remaining notes are on the crystal's structure and ground state.", "The gap of a halide in r²SCAN+rVV10 is typically 25 to 35% too narrow, by our tests.", "With spin–orbit coupling a gap in r²SCAN+rVV10 is usually too narrow, so it needn't be nearer the real one than the gap without."], "structure": {"cell": {"a": 5.598, "c": 4.537}, "sites": [["Li", "1a", 0, 0, 0], ["Ge", "1b", "1/3", "2/3", 0.4847], ["Sb", "1c", "2/3", "1/3", 0.0482], ["F", "3d", 0.1313, 0.3593, 0.233], ["F", "3d", 0.3536, 0.2086, 0.7788]], "relaxed_in": "r²SCAN+rVV10", "starting_structure": "a calculated one from the Alexandria database"}, "values": {"electron_mass_mₑ": 1.5, "electron_masses_by_direction_mₑ": {"in the ab plane": 1.6, "along c": 1.3}, "electron_density_of_states_mass_mₑ": 3.8, "effective_density_of_conduction_states_at_300_K_per_cm3": 1.9e+20, "conduction_bottom_at": "K", "distance_to_the_next_conduction_band_eV": 0.5, "hole_mass_mₑ": 7.0, "hole_masses_by_direction_mₑ": {"in the ab plane": 12, "along c": 3.8}, "hole_density_of_states_mass_mₑ": 11, "effective_density_of_valence_states_at_300_K_per_cm3": 8.6e+20, "valence_top_at": "near k = (0.66, −0.31, 0.35)", "distance_to_the_next_valence_band_eV": 0.99}, "ground_state": {"method": "r²SCAN+rVV10", "program": "dft", "energy_above_hull_meV_per_atom": 61, "magnetic_order": "none"}, "run_times": {"this_property": ["r²SCAN+rVV10 single point with band energies, 2 runs (9 atoms, 80 k-points): 5 s (bands at 2 k-points) and 20 s (bands at 100 k-points) on 4 vCPUs.", "r²SCAN+rVV10 single point with band energies, 4 runs (9 atoms, 80 k-points): from 5 s to 9 s (both of those: bands at 320 k-points) on 16 vCPUs, summing to 29 s.", "BoltzTraP2, band interpolation and Boltzmann transport (9 atoms, 2 bands, 622 irreducible k-points): 9 s on 4 vCPUs (AMD EPYC).", "Together these used 10 vCPU-minutes."]}}